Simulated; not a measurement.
{"formula": "Cu5ZnGaAl2", "space_group": "Cmc2_1", "property": "relaxed structure and formation energy", "method": {"name": "r²SCAN", "program": "dft", "known_error": "On alloys and other crystals with few anions or none in our tests, it missed measured formation enthalpies by 0.05 eV per atom and volumes by 1.5% on average. Its competing phases and elements may have used any of our builds. Put on one zero, their energies agreed within 0.13 meV per atom in nine of ten, but about one magnetic run in fifty ended in another state."}, "notes": ["The hull is built from a list of measured and predicted phases of these elements, in the same method. Most of those were relaxed by a learned potential and then loosely by DFT, which in a few left the potential's cell as it was.", "In our tests the cohesive energies of 22 transition metals missed by 0.4 eV per atom on average, and a compound carries its elements' errors in proportion.", "The states at the Fermi level are averaged over about 0.1 eV.", "A label such as Cu1 counts that element's sites, in the structure's order.", "The formation energy is relative to fcc Cu, hcp Zn, α-Ga and fcc Al.", "Our list of phases has no other structure of this formula, so none was compared."], "values": {"formation_energy_eV_per_atom": -0.08, "energy_above_hull_meV_per_atom": 111, "cohesive_energy_eV_per_atom": 3.52, "band_gap_eV": 0.0, "states_at_fermi_level_per_eV_per_atom": 0.28, "unenhanced_sommerfeld_coefficient_mJ_per_K2_per_mol_of_atoms": 0.66, "density_g_per_cm3": 6.94, "volume_Å3_per_atom": 13.47, "magnetic_order": "none", "dimensions_of_bonding": 3, "is_polar": true, "nearest_neighbours_Å": {"Cu–Cu": 2.37, "Cu–Ga": 2.41, "Cu–Al": 2.42, "Cu–Zn": 2.42}, "neighbours": {"Cu1": "6 Cu at 2.37 to 2.74 Å, 1 Zn at 2.42 Å and 4 Al (2 at 2.59 and 2 at 2.63 Å)", "Cu2": "6 Cu (1 at 2.39 and 5 at 2.73 to 2.90 Å), 1 Ga at 2.41 Å, 4 Al (2 at 2.45 and 2 at 2.59 Å) and 1 Zn at 2.46 Å", "Cu3": "6 Cu at 2.37 to 2.75 Å, 1 Ga at 2.44 Å, 1 Zn at 2.55 Å and 3 Al (1 at 2.62 and 2 at 2.67 Å)", "Cu4": "3 Al (2 at 2.47 and 1 at 2.84 Å), 5 Cu at 2.48 to 3.04 Å, 1 Zn at 2.58 Å and 3 Ga (1 at 2.74 and 2 at 2.86 Å)", "Cu5": "3 Al (1 at 2.42, 1 at 2.50 and 1 at 2.80 Å), 2 Zn at 2.46 Å, 1 Ga at 2.52 Å and 7 Cu at 2.65 to 3.04 Å", "Zn": "6 Cu at 2.42 to 2.58 Å and 2 Ga at 2.56 Å", "Ga": "6 Cu at 2.41 to 2.86 Å, 2 Zn at 2.56 Å and 1 Al at 3.02 Å", "Al1": "8 Cu at 2.47 to 2.63 Å, 1 Al at 2.88 Å and 1 Ga at 3.02 Å", "Al2": "9 Cu at 2.42 to 2.84 Å and 1 Al at 2.88 Å"}, "shortest_distances_of_other_pairs_Å": {"Zn–Al": 3.24}, "lowest_mixture_of_other_formulas": [{"formula": "Cu9Al4", "space_group": "P-43m", "share_of_atoms": 0.487, "formation_energy_eV_per_atom": -0.23, "structure_is_from": "the Materials Project"}, {"formula": "Cu2ZnGa2", "space_group": "P-3m1", "share_of_atoms": 0.278, "formation_energy_eV_per_atom": -0.12, "structure_is_by_analogy": true}, {"formula": "CuAl", "space_group": "C2/m", "share_of_atoms": 0.144, "formation_energy_eV_per_atom": -0.238, "structure_is_from": "the Materials Project"}, {"formula": "Cu5Zn8", "space_group": "I-43m", "share_of_atoms": 0.09, "formation_energy_eV_per_atom": -0.126, "structure_is_from": "the Materials Project"}], "energy_above_that_mixture_meV_per_atom": 111}, "structure": {"cell": {"a": 4.112, "b": 12.645, "c": 9.329}, "sites": [["Cu", "4a", 0, 0.019, -0.0018], ["Cu", "4a", 0, 0.0839, 0.2392], ["Cu", "4a", 0, 0.1683, 0.5081], ["Cu", "4a", 0, 0.2223, 1], ["Cu", "4a", 0, 0.439, 0.1403], ["Zn", "4a", 0, 0.1093, 0.7695], ["Ga", "4a", 0, 0.2711, 0.2866], ["Al", "4a", 0, 0.3677, 0.5832], ["Al", "4a", 0, 0.4288, 0.8808]], "relaxed_in": "r²SCAN", "before_relaxation": {"source": "a calculated one from the Alexandria database", "space_group": "Cmc2_1", "cell": {"a": 4.192, "b": 13.351, "c": 9.012}, "sites": [["Cu", "4a", 0, 0.0033, 0], ["Cu", "4a", 0, 0.0915, 0.2398], ["Cu", "4a", 0, 0.183, 0.5014], ["Cu", "4a", 0, 0.2104, 0.9918], ["Cu", "4a", 0, 0.4635, 0.1655], ["Zn", "4a", 0, 0.1018, 0.7656], ["Ga", "4a", 0, 0.2784, 0.257], ["Al", "4a", 0, 0.3727, 0.5587], ["Al", "4a", 0, 0.4065, 0.8964]]}}, "notes_on_the_results": {"notes": ["DFT reaches this structure both by itself and after a learned potential has taken the relaxation's first steps. No distortion of lower symmetry was looked for, except any that an order of spins or orbitals brings, so the crystal may be unstable against one.", "No lower state came from starting with parallel spins."]}, "run_times": {"relaxation_and_ground_state": ["The learned potential PET-MAD, first guess at the structure, which DFT may not use (18 atoms): 21 s on 4 vCPUs (AMD EPYC).", "r²SCAN single point, 3 runs (18 atoms): from 38 s (48 k-points, spin-polarised) to 49 s (144 k-points, light settings) on 4 vCPUs (Intel Xeon), summing to 2.2 min.", "r²SCAN single point, 3 runs (18 atoms): from 16 s (144 k-points, spin-polarised, light settings) to 34 s (400 k-points) on 16 vCPUs (Intel Xeon), summing to 71 s.", "r²SCAN relaxation, 4 runs (18 atoms): from 31 s (162 k-points, 7 steps) to 83 s (400 k-points, 7 steps) on 16 vCPUs (Intel Xeon), summing to 3.4 min.", "r²SCAN single point with band energies (18 atoms, 240 k-points, bands at 168 k-points): 64 s on 16 vCPUs (Intel Xeon).", "Together these used 1.7 vCPU-hours."]}}